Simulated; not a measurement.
{"step": "CH3CH2I* → C2H5* + I*", "covered_by": "PF3*, 3 in the cell, or 2.9 a nm²", "face": "Ir(111)", "about": "Part of a network of reactions for the thermal atomic layer deposition of Ir on itself. The slab was cut from the crystal at rev-vdW-DF2's lattice (a = 3.859 Å), and is 11.1 Å thick, with its lowest 67% of atoms held. In rev-vdW-DF2's tests of this slab with Cl, CO and an adatom, a finer k-mesh than the energies' moved an energy of adsorption by up to 0.02 eV (1.0%), a wider cell (where the site was the same) by 0.05 eV (2.3%), and more held layers by 0.06 eV (2.9%), where the percentages are of those energies' mean size.", "method": "Plane-wave PAW DFT in our DFT code. rev-vdW-DF2 made the structures and vibrations, from starts that learned potentials proposed, and r²SCAN+rVV10, optB88-vdW and RPBE are single points on those structures. optB88-vdW is close kin to rev-vdW-DF2, so their agreement shows little. RPBE has no dispersion, so it binds large fragments too weakly, to the slab and to each other. A star marks what is adsorbed. Energies are electronic, with no zero-point energy unless they say so. PET-MAD ran with D3 dispersion. The slab is Ir96, with its lowest 64 atoms held, in a cell of 1.03 nm² by 30 Å, with a dipole correction. Its k-mesh is 2×2 shifted for structures and 3×3 shifted for energies, which are extrapolated from a Gaussian smearing of 0.2 eV. Each energy had a search for lower electronic states. rev-vdW-DF2's also tested for a magnet, and the other methods have spin only where it found one. In a bond or a structure the slab's atoms are marked (s) and the layer's (l), and z is from the slab's highest atom under the layer alone. Atoms count as bonded within 1.22 times the sum of their covalent radii plus 0.1 Å, and hollows of different stacking aren't told apart. Wavenumbers are with the slab held still, so by the reduced mass the stretch of a bond to one of its atoms is too low, by up to about half where that atom is much the lighter. The layer is held still too, so the stretch of a heavy atom's bond to one of its light atoms can be several times too low. The layer's copies are spectators, and whatever the equation names is added to them. Every structure has that same count, which stay whole on the slab but are arranged anew, and its energy is taken against the layer alone, as its own search arranged it, which needn't be the lowest way. What is added can squeeze the spectators into the rest of a small cell, which can cost more than on a wide face at this coverage. Only a metal atom that is added, bare or in a complex, may bond to spectators, and not if one of its ligands is their like. Any other bond to one counts as another species, and so as another step. Whether such a layer would form, or last at a process's temperature, isn't tested here. Each reactant and product is at its lowest found, in a cell of its own with the whole layer.", "the_layer_alone_in_rev-vdW-DF2": {"copies_by_their_bonds": {"P to 1 Ir": 3}}, "search": "The learned potential PET-MAD began 18 scans and 40 guesses with the bonds half made, tried tops in 112 further arrangements of the spectators, and refined the lowest. DFT tried 3 of its lowest paths, and a lower one may exist. Moves between sites, of the spectators too, are taken to be faster than the step.", "known_errors": ["Against 15 barriers of small molecules on Ru, Rh, Ir and NiAl, derived from measurements (three are those of functionals that match molecular beams, one of them RPBE), the mean absolute error was 0.41 eV (46% of the mean size) in rev-vdW-DF2, 0.50 (55%) in r²SCAN+rVV10, 0.35 (39%) in optB88-vdW and 0.16 (18%) in RPBE. On average rev-vdW-DF2 put the 7 from the gas 0.56 eV (77%) too low, the 5 splittings on the surface 0.29 eV (31%) too low and the 3 recombinations 0.28 eV (22%) too high. In rev-vdW-DF2, 29 differences between them of over 0.2 eV (0.87 on average) were 58% off, and 86% had the right sign. So rev-vdW-DF2 missed our pass mark (0.2 eV and 25%, with differences under 50% off and 85% right in sign). RPBE met it. Trends between faces are barely tested. No measured case had a halogen, a precursor or a large ligand, or was on Mo or a silicide.", "That check is of clean faces. Among spectators only two values were checked, water's binding among O on Ru and CO's barrier to burning among O on Rh (with 0.44 of a layer, against the measured 0.5), and the mean absolute error was 0.18 eV (20% of the mean size) in rev-vdW-DF2, 0.33 (37%) in r²SCAN+rVV10, 0.18 (21%) in optB88-vdW and 0.27 (30%) in RPBE. These are too few for a pass.", "A lower arrangement may exist. A fragment that is no step's reactant has seldom had such a start.", "Of 161 random states and tops on covered faces, a search twice as long from another seed found one lower by over 0.1 eV for 29 (18%), by 1.12 eV at most, and only a higher one for 25. It found one for 1 of the 2 that had none.", "In 14 random cases with no spin in the narrower cells, VASP's r²SCAN+rVV10 gave the saddles' heights over their two ends within 0.008 eV of this program's on average (1.0% of their mean size), and 0.04 eV at worst."], "outcome": "The top is a saddle that was converged on DFT's forces, with a negative curvature along its mode. DFT relaxations from its two sides gave the structures before and after it. Those could stop at 0.05 eV/Å, so either may be a shelf and no true minimum.", "top_above_the_reactants_eV": {"covered": {"rev-vdW-DF2": 0.65, "r²SCAN+rVV10": 0.61, "optB88-vdW": 0.72, "RPBE": 1.02, "range": "0.41 eV, 55% of their mean size (0.11 eV without RPBE)"}, "clean": {"rev-vdW-DF2": 0.21, "r²SCAN+rVV10": 0.22, "optB88-vdW": 0.23, "RPBE": 0.28}}, "top_above_the_free_molecule_eV": {"covered": {"rev-vdW-DF2": -0.59, "r²SCAN+rVV10": -0.79, "optB88-vdW": -0.62, "RPBE": 0.76, "range": "1.55 eV, 225% of their mean size (0.20 eV without RPBE)", "signs": "differ, but only by RPBE's"}, "clean": {"rev-vdW-DF2": -0.96, "r²SCAN+rVV10": -1.19, "optB88-vdW": -0.9, "RPBE": 0.13}}, "top_above_the_products_eV": {"covered": {"rev-vdW-DF2": 1.83, "r²SCAN+rVV10": 2.0, "optB88-vdW": 1.84, "RPBE": 1.8, "range": "0.20 eV, 11% of their mean size (0.17 eV without RPBE)"}, "clean": {"rev-vdW-DF2": 1.49, "r²SCAN+rVV10": 1.67, "optB88-vdW": 1.49, "RPBE": 1.35}}, "reaction_energy_eV": {"covered": {"rev-vdW-DF2": -1.18, "r²SCAN+rVV10": -1.39, "optB88-vdW": -1.12, "RPBE": -0.78, "range": "0.61 eV, 55% of their mean size (0.27 eV without RPBE)", "signs": "agree"}, "clean": {"rev-vdW-DF2": -1.28, "r²SCAN+rVV10": -1.45, "optB88-vdW": -1.26, "RPBE": -1.07}}, "rise_of_the_top_from_the_clean_face_eV": {"rev-vdW-DF2": 0.37, "r²SCAN+rVV10": 0.4, "optB88-vdW": 0.28, "RPBE": 0.63, "range": "0.35 eV, 83% of their mean size (0.12 eV without RPBE)", "signs": "agree"}, "rates": {"about": "By transition-state theory, at kT/h over the highest in free energy of the top and the two sides, with no tunnelling, diffusion or count of equivalent paths. Where two fragments meet, a constant is per site, and is to be multiplied by both coverages. The adsorbate's atoms vibrate harmonically on a rigid slab, with imaginary modes and those under 50 cm⁻¹ raised to that, which understates the entropy of what is loosely bound. They leave out the layer's own vibrations and the entropy of its arrangements.", "°C": [200, 300, 400], "forward": {"rev-vdW-DF2_zero_point_change_to_the_top_eV": -0.08, "rev-vdW-DF2_prefactor_over_the_top_at_300_°C_per_s": "2.2e+12", "log10_rate_constant_per_s": {"rev-vdW-DF2": [6.1, 7.3, 8.1], "r²SCAN+rVV10": [6.6, 7.6, 8.4], "optB88-vdW": [5.4, 6.7, 7.6], "RPBE": [2.2, 4.0, 5.3], "range": [4.4, 3.6, 3.1], "range_without_RPBE": [1.2, 0.9, 0.8]}}, "backward": {"rev-vdW-DF2_zero_point_change_to_the_top_eV": -0.05, "rev-vdW-DF2_prefactor_over_the_top_at_300_°C_per_s": "7.8e+12", "log10_rate_constant_per_s": {"rev-vdW-DF2": [-6.2, -2.8, -0.4], "r²SCAN+rVV10": [-7.9, -4.3, -1.7], "optB88-vdW": [-6.2, -2.9, -0.5], "RPBE": [-5.8, -2.5, -0.2], "range": [2.1, 1.8, 1.5], "range_without_RPBE": [1.7, 1.5, 1.3]}}, "from_the_gas": {"about": "Of an ideal gas that is trapped at every collision, and then either leaves or takes this step, on 15 sites a nm². It assumes a free way to where the path begins, which may be a ready hole in the layer, so the real chance may be orders of magnitude lower.", "collisions_per_site_and_s_at_10_Pa": [6500.0, 5900.0, 5400.0], "log10_chance_per_collision_if_the_way_in_is_free": {"rev-vdW-DF2": [0.0, 0.0, -0.1], "r²SCAN+rVV10": [0.0, 0.0, 0.0], "optB88-vdW": [0.0, 0.0, 0.0], "RPBE": [-12.1, -10.5, -9.4], "range": [12.1, 10.5, 9.4], "range_without_RPBE": [0.0, 0.0, 0.1]}}}, "in_rev-vdW-DF2": {"apart": {"CH3CH2I*": "I to 1 Ir", "C2H5*": "C to 1 Ir", "I*": "I to 3 Ir"}, "along_the_path": {"before": {"eV_against_the_top_on_the_structures_mesh": -0.53, "parting_C5–I8_Å": 2.26, "bonded": "I to 3 Ir"}, "top": {"eV_against_the_top_on_the_structures_mesh": 0.0, "parting_C5–I8_Å": 2.88, "bonded": "I to 3 Ir"}, "after": {"eV_against_the_top_on_the_structures_mesh": -1.14, "parting_C5–I8_Å": 3.36, "bonded": "C to 1 Ir; I to 3 Ir"}}, "at_the_top": {"bonds_to_the_slab_Å": {"I8–Ir(s)": [2.75, 2.76, 2.79]}, "own_bonds_Å": {"C1–H2": 1.1, "C1–H3": 1.1, "C1–H4": 1.11, "C1–C5": 1.47, "C5–H6": 1.09, "C5–H7": 1.09}, "bader_charge_e": 0.26, "bader_charges_e": {"C1": 0.02, "H2": 0.03, "H3": 0.03, "H4": 0.07, "C5": -0.12, "H6": 0.06, "H7": 0.07, "I8": 0.1}, "work_function_eV": {"the_layer_alone": 5.55, "with_it": 4.76}, "wavenumbers_cm-1": "125i 56 65 86 115 125 149 186 272 584 651 826 916 1055 1169 1324 1388 1407 1424 2906 2956 3001 3032 3142", "to_the_nearest_spectators_Å": ["H4–F(l) 2.44", "I8–P(l) 4.25", "I8–P(l) 4.30"], "structure_Å": "C1 0.00 0.00 4.01; H2 0.76 -0.51 4.63; H3 -0.94 0.08 4.57; H4 0.39 1.03 3.87; C5 -0.16 -0.68 2.72; H6 -1.12 -0.72 2.20; H7 0.73 -1.02 2.18; I8 -0.71 -3.42 2.04; Ir(s) -0.76 -5.00 -0.22; Ir(s) -2.14 -2.58 -0.20; Ir(s) 0.65 -2.59 -0.22; F(l) -1.01 2.81 2.96; P(l) -2.09 -7.44 2.14; P(l) -4.93 -2.59 2.15"}}, "doubts": ["The barrier to getting through the layer from the gas has no estimate here, and may be what limits this step."], "run_times": ["a search for a fragment's layers with the learned potential PET-MAD (128 atoms): 2,328 s on 16 vCPUs (AMD EPYC).", "anneals by molecular dynamics, and relaxations with a learned potential, and not DFT (108 atoms): 124 s on one shared H100.", "relaxations with a learned potential, and not DFT (108 atoms): 2 s on one shared H100.", "rev-vdW-DF2 relaxation of a slab in our DFT code, 5 runs (108 atoms): 72 to 385 s each on 16 vCPUs (AMD EPYC).", "rev-vdW-DF2 single point on a slab in our DFT code, with a search for lower electronic states, 4 runs (108 to 116 atoms): 66 to 782 s each on 16 vCPUs (AMD EPYC, Intel Xeon).", "a search for a fragment's poses with the learned potential PET-MAD (104 atoms): 431 s on 16 vCPUs (AMD EPYC).", "a search for a step's saddles with the learned potential PET-MAD, 2 runs (104 to 116 atoms): 2,295 to 4,211 s each on 16 vCPUs (AMD EPYC, Intel Xeon).", "a search for a fragment's poses among spectators with the learned potential PET-MAD (116 atoms): 560 s on 16 vCPUs (Intel Xeon).", "rev-vdW-DF2 search for a saddle and its ends in our DFT code, with the learned potential PET-MAD choosing the steps (116 atoms): 2,610 s on 16 vCPUs (Intel Xeon).", "r²SCAN+rVV10 single point on a slab in our DFT code, with a search for lower electronic states, 2 runs (108 to 116 atoms): 377 to 481 s each on 16 vCPUs (Intel Xeon).", "optB88-vdW single point on a slab in our DFT code, with a search for lower electronic states, 2 runs (108 to 116 atoms): 108 to 170 s each on 16 vCPUs (Intel Xeon).", "RPBE single point on a slab in our DFT code, with a search for lower electronic states, 2 runs (108 to 116 atoms): 60 to 137 s each on 16 vCPUs (AMD EPYC, Intel Xeon).", "rev-vdW-DF2 force constants of an adsorbate by finite differences in our DFT code, 2 runs (116 atoms): 586 to 591 s each on 16 vCPUs (AMD EPYC)."]}